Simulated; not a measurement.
{"series": "Ir adatoms on Cu(110), under strain", "what_changes": "the biaxial strain", "about": "These values are gathered from the members' own records, and the series may have further members that aren't given here. A pair of members is compared in the methods that have both. The methods disagree on it if two put it in opposite orders, each by more than any stated margin, and it's otherwise too close to tell if one is within that margin. Signs are counted likewise. A percentage is null where the mean size is within the margin. Agreement between methods doesn't show that they're right.", "quantities": [{"quantity": "barrier for hopping, in the easiest direction, in eV", "methods_and_checks": [{"for": ["3% of biaxial compression", "1.5% of biaxial tension", "3% of biaxial tension"], "about": "Plane-wave PAW in the DFT code. Sites and paths were searched on a learned potential that was corrected to each member's first method, and were converged in every semilocal one, while any hybrid's values are single points. A barrier for hopping is the highest saddle on the lowest route that was found from the adatom's lowest site to a copy of it, less that site's energy. On flat faces, mostly of metals, r²SCAN+rVV10's barriers have a median error of 26% against 87 measurements, which misses our mark of 20%. No strained, capped, alloyed or partly covered metal was among them."}, {"for": ["no strain"], "about": "Plane-wave PAW in the DFT code. Sites and paths were searched on a learned potential that was corrected to each member's first method, and were converged in every semilocal one, while any hybrid's values are single points. A barrier for hopping is the highest saddle on the lowest route that was found from the adatom's lowest site to a copy of it, less that site's energy. On flat faces, mostly of metals, r²SCAN+rVV10's barriers have a median error of 26% against 87 measurements, which misses our mark of 20%."}], "members": [{"member": "3% of biaxial compression", "note": "Its own record lists a doubt, and the adatom is only metastable on the surface. A rearranged structure has an adsorption energy of -6.21 eV in r²SCAN+rVV10.", "r²SCAN+rVV10": 0.354, "PBEsol": 0.304, "RPBE": 0.259}, {"member": "no strain", "note": "Its own record lists a doubt, and the adatom is only metastable on the surface. A rearranged structure has an adsorption energy of -6.23 eV in r²SCAN+rVV10.", "r²SCAN+rVV10": 0.527, "PBEsol": 0.537, "RPBE": 0.483}, {"member": "1.5% of biaxial tension", "note": "Its own record lists a doubt, and the adatom is only metastable on the surface. A rearranged structure has an adsorption energy of -6.25 eV in r²SCAN+rVV10.", "r²SCAN+rVV10": 0.536, "PBEsol": 0.542, "RPBE": 0.481}, {"member": "3% of biaxial tension", "note": "Its own record lists a doubt, and the adatom is only metastable on the surface. A rearranged structure has an adsorption energy of -6.27 eV in r²SCAN+rVV10.", "r²SCAN+rVV10": 0.526, "PBEsol": 0.526, "RPBE": 0.463}], "agreement": {"margin": 0.02, "all methods": {"on_each_member's_sign": {"agree": 4, "disagree": 0}, "on_each_pair's_order": {"agree": 3, "disagree": 0, "too_close_to_tell": 3}}, "PBEsol against r²SCAN+rVV10": {"on_each_member's_sign": {"agree": 4, "disagree": 0}, "on_each_pair's_order": {"agree": 3, "disagree": 0, "too_close_to_tell": 3}, "mean_difference": -0.0085, "mean_absolute_difference_as_percent_of_the_mean_size": 3.4, "mean_absolute_difference_in_changes_between_members_as_percent_of_their_mean_size": 34.0}, "RPBE against r²SCAN+rVV10": {"on_each_member's_sign": {"agree": 4, "disagree": 0}, "on_each_pair's_order": {"agree": 3, "disagree": 0, "too_close_to_tell": 3}, "mean_difference": -0.0643, "mean_absolute_difference_as_percent_of_the_mean_size": 13.2, "mean_absolute_difference_in_changes_between_members_as_percent_of_their_mean_size": 29.4}}}, {"quantity": "barrier for hopping, in any other direction, in eV", "methods_and_checks": [{"for": ["3% of biaxial compression", "1.5% of biaxial compression", "1.5% of biaxial tension", "3% of biaxial tension"], "about": "Plane-wave PAW in the DFT code. Sites and paths were searched on a learned potential that was corrected to each member's first method, and were converged in every semilocal one, while any hybrid's values are single points. A barrier for hopping is the highest saddle on the lowest route that was found from the adatom's lowest site to a copy of it, less that site's energy. On flat faces, mostly of metals, r²SCAN+rVV10's barriers have a median error of 26% against 87 measurements, which misses our mark of 20%. No strained, capped, alloyed or partly covered metal was among them."}, {"for": ["no strain"], "about": "Plane-wave PAW in the DFT code. Sites and paths were searched on a learned potential that was corrected to each member's first method, and were converged in every semilocal one, while any hybrid's values are single points. A barrier for hopping is the highest saddle on the lowest route that was found from the adatom's lowest site to a copy of it, less that site's energy. On flat faces, mostly of metals, r²SCAN+rVV10's barriers have a median error of 26% against 87 measurements, which misses our mark of 20%."}], "members": [{"member": "3% of biaxial compression", "note": "Its own record lists a doubt, and the adatom is only metastable on the surface. A rearranged structure has an adsorption energy of -6.21 eV in r²SCAN+rVV10.", "r²SCAN+rVV10": 2.588, "PBEsol": 2.826, "RPBE": 2.344}, {"member": "1.5% of biaxial compression", "note": "Its own record lists a doubt, and the adatom is only metastable on the surface. A rearranged structure has an adsorption energy of -6.20 eV in r²SCAN+rVV10.", "r²SCAN+rVV10": 2.398, "PBEsol": 2.68, "RPBE": 2.22}, {"member": "no strain", "note": "Its own record lists a doubt, and the adatom is only metastable on the surface. A rearranged structure has an adsorption energy of -6.23 eV in r²SCAN+rVV10.", "r²SCAN+rVV10": 2.423, "PBEsol": 2.604, "RPBE": 2.204}, {"member": "1.5% of biaxial tension", "note": "Its own record lists a doubt, and the adatom is only metastable on the surface. A rearranged structure has an adsorption energy of -6.25 eV in r²SCAN+rVV10.", "r²SCAN+rVV10": 2.349, "PBEsol": 2.361, "RPBE": 1.978}, {"member": "3% of biaxial tension", "note": "Its own record lists a doubt, and the adatom is only metastable on the surface. A rearranged structure has an adsorption energy of -6.27 eV in r²SCAN+rVV10.", "r²SCAN+rVV10": 2.107, "PBEsol": 2.101, "RPBE": 1.744}], "agreement": {"margin": 0.02, "all methods": {"on_each_member's_sign": {"agree": 5, "disagree": 0}, "on_each_pair's_order": {"agree": 9, "disagree": 1}}, "PBEsol against r²SCAN+rVV10": {"on_each_member's_sign": {"agree": 5, "disagree": 0}, "on_each_pair's_order": {"agree": 9, "disagree": 1}, "mean_difference": 0.141, "mean_absolute_difference_as_percent_of_the_mean_size": 6.1, "mean_absolute_difference_in_changes_between_members_as_percent_of_their_mean_size": 77.4}, "RPBE against r²SCAN+rVV10": {"on_each_member's_sign": {"agree": 5, "disagree": 0}, "on_each_pair's_order": {"agree": 9, "disagree": 0, "too_close_to_tell": 1}, "mean_difference": -0.275, "mean_absolute_difference_as_percent_of_the_mean_size": 11.6, "mean_absolute_difference_in_changes_between_members_as_percent_of_their_mean_size": 51.2}}}, {"quantity": "barrier for exchange with a surface atom, in eV", "methods_and_checks": [{"for": ["3% of biaxial compression", "1.5% of biaxial compression", "1.5% of biaxial tension", "3% of biaxial tension"], "about": "Plane-wave PAW in the DFT code. Sites and paths were searched on a learned potential that was corrected to each member's first method, and were converged in every semilocal one, while any hybrid's values are single points. In an exchange the adatom takes a surface atom's place, and that atom becomes the adatom. On flat faces, mostly of metals, r²SCAN+rVV10's barriers have a median error of 26% against 87 measurements, which misses our mark of 20%. No strained, capped, alloyed or partly covered metal was among them."}, {"for": ["no strain"], "about": "Plane-wave PAW in the DFT code. Sites and paths were searched on a learned potential that was corrected to each member's first method, and were converged in every semilocal one, while any hybrid's values are single points. In an exchange the adatom takes a surface atom's place, and that atom becomes the adatom. On flat faces, mostly of metals, r²SCAN+rVV10's barriers have a median error of 26% against 87 measurements, which misses our mark of 20%."}], "members": [{"member": "3% of biaxial compression", "note": "Its own record lists a doubt, and the adatom is only metastable on the surface. A rearranged structure has an adsorption energy of -6.21 eV in r²SCAN+rVV10.", "r²SCAN+rVV10": 0.119, "PBEsol": 0.074, "RPBE": 0.083}, {"member": "1.5% of biaxial compression", "note": "Its own record lists a doubt, and the adatom is only metastable on the surface. A rearranged structure has an adsorption energy of -6.20 eV in r²SCAN+rVV10.", "r²SCAN+rVV10": 0.195, "PBEsol": 0.207, "RPBE": 0.18}, {"member": "no strain", "note": "Its own record lists a doubt, and the adatom is only metastable on the surface. A rearranged structure has an adsorption energy of -6.23 eV in r²SCAN+rVV10.", "r²SCAN+rVV10": 0.266, "PBEsol": 0.277, "RPBE": 0.242}, {"member": "1.5% of biaxial tension", "note": "Its own record lists a doubt, and the adatom is only metastable on the surface. A rearranged structure has an adsorption energy of -6.25 eV in r²SCAN+rVV10.", "r²SCAN+rVV10": 0.314, "PBEsol": 0.321, "RPBE": 0.281}, {"member": "3% of biaxial tension", "note": "Its own record lists a doubt, and the adatom is only metastable on the surface. A rearranged structure has an adsorption energy of -6.27 eV in r²SCAN+rVV10.", "r²SCAN+rVV10": 0.337, "PBEsol": 0.334, "RPBE": 0.292}], "agreement": {"margin": 0.02, "all methods": {"on_each_member's_sign": {"agree": 5, "disagree": 0}, "on_each_pair's_order": {"agree": 9, "disagree": 0, "too_close_to_tell": 1}}, "PBEsol against r²SCAN+rVV10": {"on_each_member's_sign": {"agree": 5, "disagree": 0}, "on_each_pair's_order": {"agree": 9, "disagree": 0, "too_close_to_tell": 1}, "mean_difference": -0.0036, "mean_absolute_difference_as_percent_of_the_mean_size": 6.3, "mean_absolute_difference_in_changes_between_members_as_percent_of_their_mean_size": 23.1}, "RPBE against r²SCAN+rVV10": {"on_each_member's_sign": {"agree": 5, "disagree": 0}, "on_each_pair's_order": {"agree": 9, "disagree": 0, "too_close_to_tell": 1}, "mean_difference": -0.0306, "mean_absolute_difference_as_percent_of_the_mean_size": 12.4, "mean_absolute_difference_in_changes_between_members_as_percent_of_their_mean_size": 13.0}}}, {"quantity": "adsorption energy, in eV", "methods_and_checks": ["Plane-wave PAW in the DFT code. Sites and paths were searched on a learned potential that was corrected to each member's first method, and were converged in every semilocal one, while any hybrid's values are single points. An adsorption energy is from the clean slab and the free atom, and is negative where the atom binds. Against 26 measured adsorption energies of metal atoms, nearly all on metals, r²SCAN+rVV10's median error is 26% (0.53 eV; always guessing the measured median gives 15%), and it binds too strongly in 21. That misses our mark of 10%."], "members": [{"member": "3% of biaxial compression", "note": "Its own record lists a doubt, and the adatom is only metastable on the surface. A rearranged structure has an adsorption energy of -6.21 eV in r²SCAN+rVV10.", "r²SCAN+rVV10": -5.893, "PBEsol": -6.567, "RPBE": -5.007}, {"member": "1.5% of biaxial compression", "note": "Its own record lists a doubt, and the adatom is only metastable on the surface. A rearranged structure has an adsorption energy of -6.20 eV in r²SCAN+rVV10.", "r²SCAN+rVV10": -5.602, "PBEsol": -6.338, "RPBE": -4.818}, {"member": "no strain", "note": "Its own record lists a doubt, and the adatom is only metastable on the surface. A rearranged structure has an adsorption energy of -6.23 eV in r²SCAN+rVV10.", "r²SCAN+rVV10": -5.595, "PBEsol": -6.329, "RPBE": -4.793}, {"member": "1.5% of biaxial tension", "note": "Its own record lists a doubt, and the adatom is only metastable on the surface. A rearranged structure has an adsorption energy of -6.25 eV in r²SCAN+rVV10.", "r²SCAN+rVV10": -5.581, "PBEsol": -6.315, "RPBE": -4.781}, {"member": "3% of biaxial tension", "note": "Its own record lists a doubt, and the adatom is only metastable on the surface. A rearranged structure has an adsorption energy of -6.27 eV in r²SCAN+rVV10.", "r²SCAN+rVV10": -5.571, "PBEsol": -6.305, "RPBE": -4.788}], "agreement": {"margin": 0.02, "all methods": {"on_each_member's_sign": {"agree": 5, "disagree": 0}, "on_each_pair's_order": {"agree": 6, "disagree": 0, "too_close_to_tell": 4}}, "PBEsol against r²SCAN+rVV10": {"on_each_member's_sign": {"agree": 5, "disagree": 0}, "on_each_pair's_order": {"agree": 7, "disagree": 0, "too_close_to_tell": 3}, "mean_difference": -0.722, "mean_absolute_difference_as_percent_of_the_mean_size": 12.8, "mean_absolute_difference_in_changes_between_members_as_percent_of_their_mean_size": 18.6}, "RPBE against r²SCAN+rVV10": {"on_each_member's_sign": {"agree": 5, "disagree": 0}, "on_each_pair's_order": {"agree": 6, "disagree": 0, "too_close_to_tell": 4}, "mean_difference": 0.811, "mean_absolute_difference_as_percent_of_the_mean_size": 14.4, "mean_absolute_difference_in_changes_between_members_as_percent_of_their_mean_size": 33.7}}}]}